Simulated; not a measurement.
{"material": "amorphous SiO₂/largely crystalline HfO₂ with an oxide layer of 75% Mg and 25% W", "family": "dipole layers between amorphous silica and largely crystalline hafnia", "design": {"dopant": "Mg", "codopant": "W", "share": 25}, "added_cations_1e14_per_cm2": {"Mg": 5.44, "W": 1.81}, "method": "Learned potentials made this structure. NEP89 quenched the two films, and PET-MAD relaxed them, and then, with every mass set to 25 u, melted the middle of the stack at 5000 K, held it at 3200 K for 4.5 ps, cooled it to 1400 K in 9 ps and then to 100 K, and relaxed it. r²SCAN at 500 eV (PAW, Γ point, dipole correction) then relaxed it for up to 12 steps, towards 0.12 eV/Å. Atoms tagged 0 stayed where the potentials put them, and those tagged 2 moved as one body. The undoped stacks' and crystalline oxides' values were calculated beforehand in the DFT code, with the same PAW files. A threshold shift is the vacuum step of a blank, which is the same stack with a layer of HfO₂, less this stack's.", "check_against_measurements": "This method missed its check: for six elements, differences between mean shifts were 0.32 V off, where 0.25 was allowed and predicting no change gives 0.44. That supports a large change's direction, and not its size. The other quantities are unchecked. No measured shift was compared for W.", "limits": "There is no silicon channel, gate metal or fixed charge, and the layer was put at the interface by hand. The potentials have no explicit long-range electrostatics. PET-MAD's energies favour large dipoles more than r²SCAN's do, so it probably exaggerates differences between layers. The slab's free faces can set its gap. The melt's height is fixed by an assumed volume for each oxide, which the added thickness mostly repeats.", "note": "This is one small glass. Its step scatters from glass to glass by 0.6 to 1.2 V, depending on the layer, so only the mean of many is a prediction. A state's shares are as the DFT code divides it among the atoms, and another division would give other shares.", "zero_of_the_shifts": "The blank only adds HfO₂ to HfO₂, which should shift nothing, yet its vacuum step lies 0.26 ± 0.05 V from that of the stack with no layer, for an unknown cause. So the zero of these shifts is unsure by about that much, and those from the blank were mostly more negative than the measured ones. This layer's mean shift is negative from the blank and positive from the stack with no layer, so the calculation doesn't show which way it moves a threshold.", "threshold_shift_of_all_cells_V": {"mean": -0.252, "standard_error": 0.067, "cells": 127, "mean_from_the_stack_with_no_layer": 0.016}, "r2SCAN": {"vacuum_step_hafnia_less_silica_eV": -1.323, "slab_gap_eV": 3.977, "highest_filled_state_shares": {"Si": 0.04, "O": 0.94, "Hf": 0.0, "Mg": 0.02, "W": 0.0}, "lowest_empty_state_shares": {"Si": 0.02, "O": 0.39, "Hf": 0.01, "Mg": 0.02, "W": 0.57}, "threshold_shift_V": -0.819, "largest_force_left_eV_per_angstrom": 0.104, "dopants": {"Mg": {"effective_coordination_number": 4.35, "oxygen_bond_angstrom": 2.03, "share_of_its_oxygens_on_Si": 0.52, "share_of_its_oxygens_on_Hf": 0.52}, "W": {"effective_coordination_number": 4.43, "oxygen_bond_angstrom": 1.831, "share_of_its_oxygens_on_Si": 0.4, "share_of_its_oxygens_on_Hf": 0.2}}, "Si_O_Si_bridges": 39, "oxygens_on_one_Si": 18, "O_O_bonds": 0}, "structure_from_the_learned_potentials": {"cell_angstrom": [10.5, 10.5, 29.0], "elements": "Si Si O O O Si O Si Si O O Si O O Si O O O O O O Si O O Si Si Si Si O O O Si O O O O Si O Si O O O O O Si O O O Si O O Si O Si O O Si O O O Si O Si O O O O O Si O Si O Hf O Hf O O O O O O O O O Hf Hf Hf Hf O O O O O O O Hf Hf Hf O O O O O Hf Hf O O O O Hf O Hf O O O Hf O Hf Hf O Hf O O Hf O O O O Hf Hf Hf O Hf O O O O O Hf O Hf O O O O Mg Mg Mg O Mg O O Mg O O O W O O O W O O Mg", "tags": "11010011101110000100101101000010011000100000001101111100010111110011101111111111112121212122211211222122222122221212212212121221212111212111122211111111111111111111", "positions_angstrom": [[8.218, 7.0, 16.428], [5.78, 7.548, 9.68], [6.332, 1.3, 5.348], [2.269, 5.405, 10.145], [5.314, 8.679, 8.556], [4.929, 1.329, 6.202], [4.954, 3.568, 13.494], [8.148, 3.586, 10.735], [9.814, 2.075, 14.814], [9.841, 3.925, 7.075], [6.651, 3.049, 11.22], [7.556, 0.377, 13.057], [0.909, 3.771, 11.663], [1.359, 10.039, 5.595], [8.41, 9.022, 7.542], [3.289, 8.158, 5.775], [5.456, 6.79, 6.571], [9.816, 6.49, 14.17], [3.045, 9.826, 7.788], [9.927, 9.384, 7.113], [4.536, 6.636, 10.176], [8.284, 3.799, 7.537], [1.592, 1.348, 10.92], [8.5, 1.309, 13.995], [10.483, 0.13, 6.24], [6.28, 8.561, 14.951], [7.74, 1.018, 6.122], [6.879, 6.454, 7.266], [4.402, 2.863, 6.282], [0.426, 1.409, 7.11], [1.33, 8.616, 13.357], [3.821, 6.833, 6.554], [3.861, 0.31, 5.512], [4.118, 2.2, 11.442], [2.219, 5.911, 15.072], [8.003, 7.577, 6.937], [0.567, 2.962, 7.501], [3.082, 6.84, 8.033], [0.472, 2.545, 10.66], [7.867, 2.301, 7.109], [8.279, 9.181, 9.134], [9.19, 0.723, 5.369], [6.716, 6.516, 8.885], [3.444, 5.372, 5.928], [4.472, 10.071, 8.561], [1.948, 3.514, 6.927], [4.242, 10.303, 17.72], [3.943, 0.014, 10.073], [2.856, 9.693, 6.158], [9.296, 9.124, 13.753], [9.359, 2.388, 10.948], [3.493, 5.82, 9.216], [6.61, 8.256, 10.878], [4.336, 1.128, 16.639], [8.104, 3.951, 9.129], [0.556, 2.949, 9.12], [3.469, 4.04, 6.877], [10.192, 3.591, 14.409], [7.447, 10.14, 6.904], [6.784, 9.614, 13.772], [5.466, 2.649, 12.26], [3.133, 0.078, 12.676], [1.778, 5.177, 11.653], [0.558, 1.011, 14.664], [3.98, 4.497, 8.382], [5.157, 0.792, 7.736], [2.974, 5.016, 12.705], [8.028, 10.372, 11.59], [3.156, 0.894, 11.242], [7.414, 4.981, 6.841], [8.086, 8.971, 10.736], [9.303, 8.072, 11.354], [7.63, 6.385, 19.622], [7.324, 7.37, 17.838], [7.68, 1.266, 19.566], [8.836, 5.506, 16.614], [0.689, 2.521, 18.044], [7.163, 7.228, 15.185], [7.802, 10.305, 18.042], [9.187, 2.144, 16.311], [2.472, 2.593, 19.97], [9.458, 2.609, 19.924], [2.41, 9.528, 23.643], [6.065, 5.248, 19.538], [2.408, 2.844, 22.118], [2.404, 3.793, 18.177], [5.908, 8.093, 22.123], [5.936, 9.062, 18.237], [4.158, 6.69, 21.637], [5.761, 2.49, 19.966], [9.41, 9.524, 23.648], [7.658, 9.212, 21.831], [2.408, 1.468, 23.59], [9.356, 7.816, 19.914], [3.701, 0.676, 15.215], [4.16, 0.179, 23.215], [9.584, 9.122, 18.303], [9.486, 3.638, 18.0], [2.409, 6.718, 23.593], [0.658, 9.211, 21.828], [0.661, 6.691, 21.636], [6.342, 9.498, 16.258], [0.658, 3.962, 21.825], [5.908, 2.845, 22.118], [7.66, 0.177, 23.216], [2.406, 4.276, 23.644], [7.657, 6.692, 21.637], [2.348, 5.255, 19.673], [4.157, 1.44, 21.634], [7.659, 5.428, 23.216], [0.661, 1.44, 21.632], [9.409, 2.844, 22.117], [9.315, 5.248, 19.377], [5.91, 4.273, 23.647], [5.891, 0.002, 19.668], [4.158, 5.428, 23.218], [7.66, 1.44, 21.633], [1.97, 10.18, 14.529], [0.659, 5.427, 23.215], [9.409, 6.715, 23.59], [0.682, 1.17, 19.534], [4.159, 3.962, 21.83], [2.514, 7.78, 19.935], [9.409, 8.094, 22.122], [4.16, 4.771, 18.026], [4.162, 9.214, 21.826], [9.409, 1.464, 23.586], [0.761, 7.736, 18.111], [2.41, 8.094, 22.12], [2.374, 9.014, 18.213], [0.66, 0.179, 23.214], [5.916, 7.804, 19.941], [4.196, 6.304, 19.424], [9.455, 0.101, 19.836], [5.908, 9.522, 23.652], [4.17, 7.707, 17.852], [9.409, 4.274, 23.645], [2.464, 10.483, 19.7], [4.144, 1.143, 19.599], [2.969, 3.488, 15.691], [0.651, 6.332, 19.468], [5.91, 1.462, 23.585], [7.659, 3.962, 21.828], [5.906, 6.713, 23.593], [6.097, 1.23, 12.916], [5.805, 3.65, 18.318], [3.535, 7.368, 15.718], [9.865, 4.784, 12.907], [0.676, 6.248, 12.087], [4.811, 10.349, 13.687], [8.511, 4.814, 11.64], [5.768, 1.797, 16.521], [7.526, 1.059, 16.46], [3.595, 2.081, 17.774], [4.732, 8.432, 14.507], [2.291, 8.963, 16.069], [3.57, 4.672, 14.517], [9.246, 8.238, 16.503], [0.683, 10.266, 17.964], [0.773, 4.978, 17.623], [10.215, 7.857, 13.03], [7.626, 2.788, 18.181], [4.757, 5.692, 15.288], [0.289, 5.493, 15.688]]}, "structure_after_r2SCAN": {"cell_angstrom": [10.5, 10.5, 29.0], "elements": "Si Si O O O Si O Si Si O O Si O O Si O O O O O O Si O O Si Si Si Si O O O Si O O O O Si O Si O O O O O Si O O O Si O O Si O Si O O Si O O O Si O Si O O O O O Si O Si O Hf O Hf O O O O O O O O O Hf Hf Hf Hf O O O O O O O Hf Hf Hf O O O O O Hf Hf O O O O Hf O Hf O O O Hf O Hf Hf O Hf O O Hf O O O O Hf Hf Hf O Hf O O O O O Hf O Hf O O O O Mg Mg Mg O Mg O O Mg O O O W O O O W O O Mg", "tags": "11010011101110000100101101000010011000100000001101111100010111110011101111111111112121212122211211222122222122221212212212121221212111212111122211111111111111111111", "positions_angstrom": [[8.223, 6.743, 16.15], [5.761, 7.538, 9.673], [6.332, 1.3, 5.348], [2.228, 5.371, 10.072], [5.314, 8.679, 8.556], [4.929, 1.329, 6.202], [4.949, 3.442, 13.416], [8.107, 3.539, 10.71], [9.86, 1.983, 14.606], [9.841, 3.925, 7.075], [6.607, 2.966, 11.126], [7.534, 0.348, 12.91], [0.905, 3.691, 11.628], [1.359, 10.039, 5.595], [8.41, 9.022, 7.542], [3.289, 8.158, 5.775], [5.456, 6.79, 6.571], [9.84, 6.404, 14.08], [3.045, 9.826, 7.788], [9.927, 9.384, 7.113], [4.52, 6.624, 10.175], [8.284, 3.799, 7.537], [1.534, 1.266, 10.854], [8.492, 1.276, 13.825], [10.483, 0.13, 6.24], [6.341, 8.35, 14.654], [7.74, 1.018, 6.122], [6.879, 6.454, 7.266], [4.402, 2.863, 6.282], [0.426, 1.409, 7.11], [1.4, 8.49, 13.13], [3.821, 6.833, 6.554], [3.861, 0.31, 5.512], [4.045, 2.165, 11.364], [2.231, 5.796, 14.883], [8.003, 7.577, 6.937], [0.567, 2.962, 7.501], [3.082, 6.84, 8.033], [0.435, 2.485, 10.631], [7.867, 2.301, 7.109], [8.279, 9.181, 9.134], [9.19, 0.723, 5.369], [6.716, 6.516, 8.885], [3.444, 5.372, 5.928], [4.472, 10.071, 8.561], [1.948, 3.514, 6.927], [4.32, 10.074, 17.463], [3.947, -0.021, 10.055], [2.856, 9.693, 6.158], [9.446, 9.064, 13.786], [9.325, 2.35, 10.922], [3.482, 5.814, 9.208], [6.59, 8.242, 10.878], [4.417, 0.888, 16.392], [8.104, 3.951, 9.129], [0.556, 2.949, 9.12], [3.469, 4.04, 6.877], [10.225, 3.512, 14.264], [7.447, 10.14, 6.904], [6.874, 9.511, 13.586], [5.422, 2.557, 12.153], [3.105, -0.021, 12.547], [1.768, 5.095, 11.578], [0.592, 0.94, 14.383], [3.98, 4.497, 8.382], [5.157, 0.792, 7.736], [3.014, 4.916, 12.567], [8.083, 10.364, 11.478], [3.1, 0.85, 11.166], [7.414, 4.981, 6.841], [8.074, 8.928, 10.71], [9.263, 8.008, 11.334], [7.692, 6.13, 19.324], [7.28, 7.07, 17.526], [7.746, 0.984, 19.286], [8.834, 5.252, 16.378], [0.778, 2.297, 17.775], [7.231, 7.016, 14.854], [7.875, 10.056, 17.742], [9.284, 1.963, 16.109], [2.549, 2.332, 19.686], [9.536, 2.351, 19.642], [2.481, 9.247, 23.354], [6.143, 4.982, 19.299], [2.479, 2.563, 21.829], [2.484, 3.567, 17.872], [5.978, 7.812, 21.834], [5.993, 8.798, 17.96], [4.229, 6.409, 21.348], [5.823, 2.232, 19.682], [9.48, 9.243, 23.359], [7.729, 8.931, 21.542], [2.478, 1.187, 23.301], [9.406, 7.566, 19.618], [3.726, 0.486, 14.99], [4.231, -0.102, 22.926], [9.67, 8.893, 18.036], [9.555, 3.388, 17.767], [2.48, 6.438, 23.304], [0.729, 8.93, 21.538], [0.732, 6.41, 21.347], [6.338, 9.209, 16.006], [0.729, 3.681, 21.536], [5.979, 2.564, 21.829], [7.73, -0.104, 22.927], [2.477, 3.996, 23.355], [7.728, 6.411, 21.348], [2.419, 5.01, 19.384], [4.228, 1.16, 21.345], [7.73, 5.147, 22.927], [0.732, 1.159, 21.343], [9.48, 2.563, 21.828], [9.378, 5.001, 19.13], [5.981, 3.992, 23.358], [5.976, -0.261, 19.398], [4.229, 5.147, 22.93], [7.731, 1.159, 21.344], [1.966, 10.058, 14.328], [0.73, 5.146, 22.926], [9.48, 6.434, 23.302], [0.776, 0.932, 19.246], [4.23, 3.681, 21.541], [2.584, 7.519, 19.659], [9.48, 7.813, 21.833], [4.255, 4.535, 17.773], [4.233, 8.933, 21.537], [9.48, 1.183, 23.297], [0.836, 7.508, 17.836], [2.481, 7.814, 21.832], [2.446, 8.776, 17.955], [0.73, -0.102, 22.925], [5.98, 7.54, 19.665], [4.267, 6.055, 19.15], [9.534, -0.144, 19.552], [5.979, 9.241, 23.363], [4.214, 7.48, 17.575], [9.48, 3.994, 23.356], [2.541, 10.227, 19.429], [4.225, 0.896, 19.322], [2.928, 3.384, 15.57], [0.718, 6.082, 19.181], [5.981, 1.181, 23.296], [7.73, 3.681, 21.539], [5.977, 6.432, 23.304], [6.049, 1.113, 12.762], [5.889, 3.411, 18.062], [3.598, 7.251, 15.445], [9.838, 4.741, 12.813], [0.66, 6.155, 12.004], [4.82, 10.144, 13.46], [8.418, 4.758, 11.638], [5.846, 1.541, 16.225], [7.628, 0.897, 16.228], [3.688, 1.856, 17.508], [4.807, 8.232, 14.158], [2.354, 8.796, 15.817], [3.575, 4.551, 14.385], [9.259, 7.963, 16.299], [0.761, 10.046, 17.676], [0.816, 4.76, 17.382], [10.24, 7.779, 12.953], [7.687, 2.514, 17.918], [4.778, 5.572, 15.12], [0.322, 5.319, 15.507]]}, "run_times": ["melt and quench of 2 cells with the learned potential PET-MAD, 64 runs (164 atoms): 1,999 to 5,488 s each on 4 vCPUs (AMD EPYC, Intel Xeon).", "r²SCAN relaxation, 128 runs (164 atoms): 104 to 896 s each on 16 vCPUs (AMD EPYC, Intel Xeon).", "HSE06 single point, 4 runs (164 atoms): 408 to 715 s each on 16 vCPUs (AMD EPYC, Intel Xeon)."]}